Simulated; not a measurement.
{"formula": "Sc3Mn8Al", "space_group": "P1", "property": "altermagnetism and spin splitting", "method": {"name": "r²SCAN", "program": "dft", "known_error": "Its classing of a given order agreed with a second analysis for all 137 antiferromagnets in our tests, so it is as sure as the calculated order and structure."}, "notes": ["The remaining notes are on the crystal's structure and ground state.", "A non-collinear magnetic order, of which none was calculated, may be lower.", "r²SCAN can give a metal moments that are too large, or that the real one lacks, and can choose the wrong order.", "r²SCAN's large moments on Mn made several metals' volumes over 5% too large in our tests."], "structure": {"cell": {"a": 5.176, "b": 5.194, "c": 8.944, "alpha": 74.09, "beta": 73.6, "gamma": 60.49}, "sites": [["Sc", "1a", 0, 0, 0], ["Sc", "1a", 0.1202, 0.1228, 0.6215], ["Sc", "1a", 0.62, 0.6224, 0.1334], ["Mn", "1a", 0.0549, 0.5641, 0.8184], ["Mn", "1a", 0.0715, 0.5659, 0.3171], ["Mn", "1a", 0.072, 0.0505, 0.3125], ["Mn", "1a", 0.2999, 0.3133, 0.0648], ["Mn", "1a", 0.5531, 0.0733, 0.3233], ["Mn", "1a", 0.5635, 0.5531, 0.8022], ["Mn", "1a", 0.5742, 0.058, 0.8138], ["Mn", "1a", 0.784, 0.8205, 0.5634], ["Al", "1a", 0.4989, 0.4976, 0.5034]], "relaxed_in": "r²SCAN", "starting_structure": "a calculated one from the Alexandria database"}, "values": {"is_altermagnet": false, "largest_spin_moment_within_a_sphere_μB": 3.53}, "ground_state": {"method": "r²SCAN", "program": "dft", "energy_above_hull_meV_per_atom": 65, "magnetic_order": "antiferromagnetic"}, "notes_on_the_results": {"notes": ["In the calculated order, spins are opposed in all of the Mn5–Mn8 pairs at 2.47 Å and in all of the Mn2–Mn3 pairs at 2.51 Å. An element's sites are numbered as they come in the structure. The real crystal's pattern can be another.", "It isn't an altermagnet, since a translation takes one spin's atoms to the other's, which makes the two spins' bands the same at every k-point. None of the orders that were searched is one.", "The remaining notes are on the crystal's structure and ground state.", "The crystal's relaxation began in space group R3m with 12 atoms in the primitive cell, and didn't keep that symmetry."]}}